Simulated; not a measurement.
{"formula": "MnGe", "space_group": "P6/mmm", "property": "phonon-limited electrical resistivity", "method": {"name": "Harmonic phonons and their coupling to each spin's electrons by linear response in PBEsol, without spin–orbit coupling, and then the Boltzmann equation with the spins held in the ground state's order, whose result our own script scales to the converged plasma energies", "program": "dft", "known_error": "It leaves out magnons and disorder of the spins, and in our tests it gave 0.24 to 0.79 times the measured resistivities of seven magnets that are ordered at 300 K, and Fe's current a polarisation of 21%, against 77% measured in a film (arXiv:2412.20531)."}, "notes": ["The mesh of phonons stands for a supercell 12 Å wide.", "The resistivity that is given without an axis is the inverse of the conductivity's mean over directions, any mean free path is a mean too, and each plasma energy a root mean square.", "Magnons and disorder of the spins are left out. They add to the resistivity and mix the two spins' currents, the more so the nearer the ordering temperature is, which isn't calculated here.", "A magnet's phonons are interpolated plainly, with no correction from the mesh for the Fermi surface, which can put λ a fifth or more off.", "These numbers are for spins that are held in order, which can itself make directions differ. If the real crystal orders only below 300 K, or not at all, then at 300 K its current isn't polarised, and any disordered moments may scatter more than the phonons do.", "It's in PBEsol since we don't run r²SCAN's linear response on magnets.", "The remaining notes are on the crystal's structure and ground state.", "r²SCAN can give a metal moments that are too large, or that the real one lacks, and can choose the wrong order."], "caution": "Some of these results are doubtful; see the notes after them.", "values": {"resistivity_300K_microohm_cm": 23, "resistivity_by_axis_300K_microohm_cm": {"a": 57, "c": 10}, "current_weighted_mean_free_path_300K_nm": 8.0, "currents_spin_polarisation_towards_the_majority_percent": 52, "largest_size_of_that_polarisation_along_any_direction_percent": 85, "carriers_by_spin": {"majority": {"plasma_energy_eV": 3.0, "states_at_fermi_level_per_eV_per_atom": 0.45, "electron_phonon_coupling_lambda": 0.36, "transport_electron_phonon_coupling": 0.27}, "minority": {"plasma_energy_eV": 1.9, "states_at_fermi_level_per_eV_per_atom": 0.26, "electron_phonon_coupling_lambda": 0.3, "transport_electron_phonon_coupling": 0.33}}}, "structure": {"cell": {"a": 5.074, "c": 4.094}, "sites": [["Mn", "3f", 0.5, 0, 0], ["Ge", "1a", 0, 0, 0], ["Ge", "2d", "1/3", "2/3", 0.5]], "relaxed_in": "r²SCAN", "starting_structure": "a calculated one from the Open Quantum Materials Database"}, "ground_state": {"method": "r²SCAN", "program": "dft", "energy_above_hull_meV_per_atom": 56, "magnetic_order": "ferromagnetic"}, "notes_on_the_results": {"notes": ["The values aren't for the structure given, but for the one to which it relaxes again in PBEsol, where its volume is 4.9% smaller. The moments within its atoms' spheres are 26% below the ground state's, and its net moment is 1.78 μB per formula unit, against the ground state's 2.21.", "The current is shared between the spins by Ziman's formula, as if only phonons scattered, and no collision flipped a spin. Its polarisation is then +52% in the mean over directions, and runs from −34% to +85% with the direction.", "Any mean free path isn't scaled to the converged plasma energies, and its convergence wasn't checked. With an eighth of the points on the mesh for the Fermi surface, the resistivity differs by up to 15%. For any spin that carries much of the current, the full mesh's density of states is within 3% of the converged one. The phonons' own mesh wasn't refined. The phonons were calculated directly at none of the wavevectors that would double the primitive cell, so an instability there could be missed.", "The remaining notes are on the crystal's structure and ground state.", "Another structure of this formula, one built by analogy with a form of NiGe, in space group P6_3/mmc, lies 26 meV per atom below the crystal."]}, "run_times": {"this_property": ["PBEsol single point, 2 runs (6 atoms, spin-polarised): 7 s (150 k-points) and 12 s (1,300 k-points) on 4 vCPUs (Intel Xeon).", "PBEsol relaxation (6 atoms, 576 k-points, spin-polarised, 6 steps): 20 s on 4 vCPUs (Intel Xeon).", "PBEsol DFPT electron–phonon coupling with its ground state and Boltzmann resistivity (6 atoms, 9×9×9 k-mesh, 3×3×3 q-mesh, 20×20×20 fine k- and q-mesh, spin-polarised): 23 min on 60 vCPUs (Intel Xeon).", "Together these used 23 vCPU-hours."]}}